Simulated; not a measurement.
{"formula": "TiBr3", "space_group": "P-1", "property": "electronic permittivity and Born charges", "method": {"name": "HSE06 perturbation theory, with the ions held, on the structure from r²SCAN+U+rVV10 (U = 1.4 eV on Ti), in its magnetic order", "program": "dft", "known_error": "In our tests of HSE06 on 15 magnetic insulators, beside four in which it gave no value or didn't finish, the electronic permittivity was typically 6% from the measured one, and no crystal's mean error was much over 10%, except in two compounds of Eu, whose values were 20 and 51% too high, but no tested crystal was made of layers or chains."}, "notes": ["The indices and the reflectance, at normal incidence, hold well below the gap and above the vibrations, and the polarisability is by Clausius and Mossotti's relation. A single permittivity is a mean over directions, and the single index and the reflectance follow from the mean electronic permittivity. The principal indices are listed lowest first, and the birefringence is their spread.", "Tensors have x along a and y in the plane of a and b, and a Born tensor is that of the atom at its site's listed position, with a row for each direction of the field. An element's sites are numbered in the structure's order.", "The structure's stability wasn't tested in HSE06.", "The remaining notes are on the crystal's structure and ground state.", "In our tests on five chlorides and bromides, the gap in r²SCAN with a U was up to 1.5 eV too narrow.", "r²SCAN+U+rVV10 can choose the wrong magnetic order, or give one to a crystal that really has none.", "A U can give moments to a compound with one d electron that really has none, as it does the metal SrVO₃, and VO₂, whose ions really pair.", "With a U, an order of the d orbitals can distort a crystal far more than it really does."], "caution": "The crystal's structure or ground state is in some doubt; see the notes after the results.", "structure": {"cell": {"a": 6.449, "b": 6.59, "c": 7.203, "alpha": 90.98, "beta": 116.03, "gamma": 119.29}, "sites": [["Ti", "2i", 0.1632, 0.3258, 0.0007], ["Br", "2i", 0.014, 0.4308, 0.2409], ["Br", "2i", 0.3105, 0.0794, 0.2406], ["Br", "2i", 0.3351, 0.2698, 0.7589]], "relaxed_in": "r²SCAN+U+rVV10 (U = 1.4 eV on Ti)", "starting_structure": "a measured one from the Crystallography Open Database"}, "values": {"electronic_permittivity": 4.06, "refractive_index": 2.01, "principal_refractive_indices": [1.872, 2.054, 2.111], "birefringence": 0.239, "reflectance_below_the_gap": 0.113, "electronic_polarisability_Å3_per_formula_unit": 13.8, "electronic_permittivity_tensor": [[4.42, 0, -0.18], [0, 4.22, 0], [-0.18, 0, 3.54]], "born_charges_e": [{"site": "Ti", "mean": 3.21, "tensor": [[4.07, -0.01, -0.45], [0, 3.47, 0], [-0.41, 0.01, 2.09]]}, {"site": "Br1", "mean": -1.08, "tensor": [[-1.69, 0.49, 0.37], [0.55, -0.84, 0.17], [0.35, 0.2, -0.7]]}, {"site": "Br2", "mean": -1.05, "tensor": [[-0.7, 0.01, -0.27], [0, -1.77, 0], [-0.27, 0, -0.68]]}, {"site": "Br3", "mean": -1.08, "tensor": [[-1.68, -0.49, 0.36], [-0.56, -0.86, -0.17], [0.33, -0.21, -0.71]]}]}, "ground_state": {"method": "r²SCAN+U+rVV10", "program": "dft", "energy_above_hull_meV_per_atom": 0, "magnetic_order": "ferromagnetic", "kind_of_order_is_decided_in_this_method": false}, "notes_on_the_results": {"notes": ["Light that passes straight through the layers has indices of 2.054 and 2.100, which differ by 0.046.", "The remaining notes are on the crystal's structure and ground state.", "The crystal's relaxation began in space group R-3 with 8 atoms in the primitive cell, and didn't keep that symmetry.", "The magnetic order is undecided, since the lowest states are too close to rank with confidence.", "The gap depends on the order: in r²SCAN+U+rVV10 and on the same k-points, another state, with opposed spins and no net moment, has a gap that is 0.09 eV wider."]}, "run_times": {"this_property": ["HSE06 single point (8 atoms, 3×3×3 k-mesh, spin-polarised): 6.0 min on 16 vCPUs (Intel Xeon).", "HSE06 DFPT permittivity and Born charges with their ground state (8 atoms, 3×3×3 k-mesh, 4×4×4 k-mesh for the field's response in a reduced basis, 6×6×6 k-mesh for the sum of the electric susceptibility, 2×2×2 k-mesh for the exact exchange in that response, spin-polarised): 77 min on 32 vCPUs (Intel Xeon).", "Together these used 43 vCPU-hours."]}}